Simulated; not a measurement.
{"formula": "LaBi3Se6", "space_group": "P2_1/m", "property": "point defect", "of": {"defect": "Sn on Bi's site", "site": ["Bi", "2e", 0.5978, 0.25, 0.1505]}, "method": {"name": "HSE06 supercell at one k-point, with the atoms held where r²SCAN+rVV10 left them after a search in PBEsol, and corrected for its size", "program": "VASP 6.6.1, with our DFT code for the band gap and the permittivities, and pydefect 0.10.1 for the correction"}, "notes": ["Only the nearest neighbours are listed, so longer bonds may be left out.", "The remaining notes are on the crystal's structure and ground state.", "Without spin–orbit coupling, the gap in r²SCAN+rVV10 of a compound of Pb, Bi or Po can be far wider than the real one, as it is in PbTe and Bi₂Te₃.", "With spin–orbit coupling a gap in r²SCAN+rVV10 is usually too narrow, so it needn't be nearer the real one than the gap without."], "caution": "Some of these results are doubtful; see the notes after them.", "structure": {"cell": {"a": 12.213, "b": 4.164, "c": 12.117, "beta": 108.36}, "sites": [["La", "2e", 0.1918, 0.25, 0.0419], ["Bi", "2e", 0.3385, 0.25, 0.4434], ["Bi", "2e", 0.5978, 0.25, 0.1505], ["Bi", "2e", 0.9711, 0.25, 0.6905], ["Se", "2e", 0.1193, 0.25, 0.4758], ["Se", "2e", 0.2439, 0.25, 0.8015], ["Se", "2e", 0.5723, 0.25, 0.3958], ["Se", "2e", 0.6065, 0.25, 0.9229], ["Se", "2e", 0.7701, 0.25, 0.7508], ["Se", "2e", 0.9669, 0.25, 0.1111]], "relaxed_in": "r²SCAN+rVV10", "starting_structure": "a calculated one from the Alexandria database"}, "values": {"host_band_gap_eV": 1.57, "stable_charges": [1, 0, -1], "transition_levels": [{"charges": "+1/0", "above_valence_band_eV": 0.59, "below_conduction_band_eV": 0.98}, {"charges": "0/-1", "above_valence_band_eV": 0.61, "below_conduction_band_eV": 0.96}]}, "ground_state": {"method": "r²SCAN+rVV10", "program": "our DFT code", "energy_above_hull_meV_per_atom": 3, "magnetic_order": "none"}, "notes_on_the_results": {"notes": ["Charges from +1 to −1 were calculated, in a supercell of 60 atoms whose images lie 12.1 Å apart. There, at one mean-value k-point, away from Γ, VASP relaxed eleven defect structures with PBEsol, and then, with r²SCAN+rVV10, the best at each charge that the defect held. A relaxation stops, often at its first step in the second functional, once it is predicted to gain under 4 meV more in the first or 8 meV in the second, and that gain is counted. One that runs out of steps may have up to 50 meV left. The size correction (after Kumagai and Oba) uses a static permittivity of 24 to 43 by axis. Of three sites it is on the one that is lowest at a charge of −1, by 0.04 and 0.07 eV in PBEsol. Its other charges were started only there, and on another site its levels may differ.", "VASP then ran HSE06 on three of the defect's structures and on the perfect cell, with the atoms held. Those are the states that were stable in r²SCAN or might become so, and the hybrid hasn't tested any other charge. The valence-band top is the perfect cell's highest level, moved by r²SCAN's step from its k-point to the true top, and the gap of 1.6 eV is HSE06's by our DFT code. These values leave out spin–orbit coupling, which narrows the ground state's gap by 0.72 eV.", "As the Fermi level rises through the gap, the defect's charge goes from +1 to 0, then −1. (+1/0) lies 0.59 eV above the valence-band top and 0.98 eV below the conduction-band bottom. (0/−1) lies 0.61 eV above the valence-band top and 0.96 eV below the conduction-band bottom.", "Counting from the valence-band top, the study from r²SCAN+rVV10's energies, in the same gap, has (+1/0) at 0.59 eV; (0/−1) at 0.64 eV.", "At a charge of −1, it has 6 Se at 2.79 to 3.18 Å, where Bi had 6 Se at 2.78 to 3.15 Å. At a charge of 0, with one unpaired electron and 31% of the atoms' spin on one Sn, it has 6 Se at 2.71 to 3.14 Å, where Bi had 6 Se at 2.78 to 3.15 Å. At a charge of +1, it has 6 Se at 2.65 to 2.94 Å, where Bi had 6 Se at 2.78 to 3.15 Å.", "The charge 0 is stable by only 0.01 eV, which is within this method's error, so it may not be stable at all.", "The remaining notes are on the crystal's structure and ground state.", "The ground state's band edges weren't searched for again with spin–orbit coupling, so its gap with that may be too wide."], "on_the_method": {"known_error": "Twenty donors' levels were 0.13 eV from measured ones on average, but the eight deeper than 0.1 eV were 0.3 off and the worst 1.2."}}, "run_times": {"this_property": ["Our DFT code, r²SCAN single point (20 atoms, 18 k-points): 16 s on 4 vCPUs (AMD EPYC).", "Our DFT code, r²SCAN single point (20 atoms, 81 k-points): 19 s on 16 vCPUs (Intel Xeon).", "Our DFT code, r²SCAN single point with band energies, 2 runs (20 atoms, 18 k-points): 16 s (bands at 34 k-points) and 33 s (bands at 67 k-points) on 16 vCPUs (AMD EPYC).", "Our DFT code, r²SCAN single point with band energies, 2 runs (20 atoms): 26 s (18 k-points, bands at 11 k-points) and 33 s (36 k-points, bands at 4 k-points) on 4 vCPUs (AMD EPYC).", "Our DFT code, HSE06 single point with band energies (20 atoms, 36 k-points, bands at 4 k-points): 94 min on 32 vCPUs (AMD EPYC).", "Our DFT code, r²SCAN DFPT Γ-point phonons, permittivity and Born charges with their ground state (20 atoms, 48 k-points, further k-points of its own for the field's response): 6.4 min on 16 vCPUs (AMD EPYC).", "pydefect, finite-size charge corrections, 12 runs: 2 to 3 s each on 4 vCPUs (AMD EPYC), summing to 28 s.", "Its runs, timed or not, include those on the perfect crystal, and the semilocal search for the defect's structures."]}}